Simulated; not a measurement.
{"formula": "Y3CoBi", "space_group": "P2_1/m", "property": "magnetic moments under pressure", "method": {"name": "r²SCAN+rVV10, from cells of slightly less and more volume with the shape and atoms relaxed, at 0 K", "program": "dft", "known_error": "In our tests of r²SCAN on three strongly magnetic metals, the net moment's fall with pressure was within 12% of the measured one in two of them, but three times too small in YFe₂, and in 29 crystals whose d ln m/d ln V was 1 or more, another meta-GGA found no magnetic order in half, and typically differed by a factor of two in the rest."}, "notes": ["The values leave out spin–orbit coupling.", "The remaining notes are on the crystal's structure and ground state.", "r²SCAN puts the magnetic metals Cr, Fe and Co too low in energy beside many of their compounds, so one that has been made can seem unstable, most of all where that element is among its competing phases.", "r²SCAN+rVV10 can give a metal moments that are too large, or that the real one lacks, and can choose the wrong order."], "structure": {"cell": {"a": 8.201, "b": 4.227, "c": 8.342, "beta": 116.55}, "sites": [["Y", "2e", 0.0495, 0.25, 0.2182], ["Y", "2e", 0.3175, 0.25, 0.8961], ["Y", "2e", 0.6636, 0.25, 0.4214], ["Co", "2e", 0.0436, 0.25, 0.5534], ["Bi", "2e", 0.6676, 0.25, 0.8099]], "relaxed_in": "r²SCAN+rVV10", "starting_structure": "a calculated one from the Alexandria database"}, "values": {"log_moment_slope_with_log_volume": 1.83, "hydrostatic_bulk_modulus_GPa": 63.6}, "ground_state": {"method": "r²SCAN+rVV10", "program": "dft", "energy_above_hull_meV_per_atom": 37, "magnetic_order": "ferromagnetic"}, "notes_on_the_results": {"notes": ["With 2% less and more volume (steps of 0.02 in ln V), and the shape and atoms relaxed, in the same magnetic order, the pressure changes by +1.33 and −1.22 GPa, which is a bulk modulus of 63.6 GPa. Each 1% of volume changes a by 0.30%, b by 0.37% and c by 0.28%, and the angles too.", "The integral of the spin density's size, which is 0.60 μB per atom, changes by −3.82% when squeezed and by +3.50% when stretched, so d ln m/d ln V is 1.83. The net moment changes by −0.084 and +0.074 μB per formula unit."]}, "run_times": {"this_property": ["r²SCAN+rVV10 relaxation in a fixed cell, 9 runs (10 atoms, 336 k-points, spin-polarised): from 38 s (3 steps) to 2.5 min (4 steps) on 16 vCPUs, summing to 13 min."]}}